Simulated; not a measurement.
{"formula": "Ca2MgWO6", "space_group": "P2_1/c", "property": "point defect", "of": {"defect": "W vacancy"}, "method": {"name": "HSE06 supercell at one k-point, with the atoms held where r²SCAN left them after a search in PBEsol, and corrected for its size", "program": "VASP 6.6.1, with our DFT code for the band gap and the permittivities, and pydefect 0.10.1 for the correction", "known_error": "This sort of defect wasn't checked systematically, but donors' levels deeper than 0.1 eV were 0.3 eV from measured ones on average, and anion vacancies' 0.5 eV; it binds localised holes less deeply than our study in r²SCAN, by up to 2 eV in the widest gaps."}, "notes": ["Charges from +4 to −6 were calculated, in a supercell of 80 atoms whose images lie 10.8 Å apart. There, at one mean-value k-point, away from Γ, VASP relaxed 95 defect structures with PBEsol, and then, with r²SCAN, the best at each charge that the defect held. A relaxation stops, often at its first step in the second functional, once it is predicted to gain under 4 meV more in the first or 8 meV in the second, and that gain is counted. One that runs out of steps may have up to 50 meV left. The size correction (after Kumagai and Oba) uses a static permittivity of 18 to 21 by axis.", "Only the nearest neighbours are listed, so longer bonds may be left out.", "The remaining notes are on the crystal's structure and ground state.", "In a wide-gap oxide of Ti, V, Nb, Ta, Mo or W, the gap in r²SCAN is typically 0 to 15% below the measured edge of absorption, by our tests."], "caution": "Some of these results are doubtful; see the notes after them.", "structure": {"cell": {"a": 5.402, "b": 5.556, "c": 9.396, "beta": 124.95}, "sites": [["Ca", "4e", 0.2362, 0.0509, 0.7478], ["Mg", "2a", 0, 0, 0], ["W", "2d", 0.5, 0, 0.5], ["O", "4e", 0.17, 0.1953, 0.4563], ["O", "4e", 0.2589, 0.7162, 0.4509], ["O", "4e", 0.3483, 0.0276, 0.2595]], "relaxed_in": "r²SCAN", "starting_structure": "a measured one from the Crystallography Open Database"}, "values": {"host_band_gap_eV": 4.85, "stable_charges": [4, 3, 2, 0, -2, -4, -6], "further_charges_may_be_stable": true, "transition_levels": [{"charges": "+4/+3", "above_valence_band_eV": 0.85, "below_conduction_band_eV": 3.99}, {"charges": "+3/+2", "above_valence_band_eV": 0.97, "below_conduction_band_eV": 3.88}, {"charges": "+2/0", "above_valence_band_eV": 2.33, "below_conduction_band_eV": 2.52}, {"charges": "0/-2", "above_valence_band_eV": 2.56, "below_conduction_band_eV": 2.29}, {"charges": "-2/-4", "above_valence_band_eV": null, "below_conduction_band_eV": null}, {"charges": "-4/-6", "above_valence_band_eV": null, "below_conduction_band_eV": null}]}, "ground_state": {"method": "r²SCAN", "program": "our DFT code", "energy_above_hull_meV_per_atom": 0, "magnetic_order": "none"}, "notes_on_the_results": {"notes": ["VASP then ran HSE06 on twelve of the defect's structures and on the perfect cell, with the atoms held. Those are the states that were stable in r²SCAN or might become so, and the hybrid hasn't tested any other charge. The valence-band top is the perfect cell's highest level, moved by r²SCAN's step from its k-point to the true top, and the gap of 4.8 eV is HSE06's by our DFT code. These values leave out spin–orbit coupling, which narrows the ground state's gap by 0.08 eV.", "A hybrid can put a charge's structures and spins in another order than r²SCAN does, and tends to favour bonds between anions. So any other one that r²SCAN had relaxed was to be repeated too, if by r²SCAN's differences of energy it would come within 0.2 eV of being stable in HSE06, or within 0.8 eV where it has more such bonds than r²SCAN's choice. None came so near.", "As the Fermi level rises through the gap, the defect's charge goes from +4 to +3, then +2, then 0, then −2, then −4, then −6. (+4/+3) lies 0.85 eV above the valence-band top and 3.99 eV below the conduction-band bottom. (+3/+2) lies 0.97 eV above the valence-band top and 3.88 eV below the conduction-band bottom. (+2/0) lies 2.33 eV above the valence-band top and 2.52 eV below the conduction-band bottom. It takes more than one electron at once (negative U), and there the charge +1 lies 0.31 eV higher. (0/−2) lies 2.56 eV above the valence-band top and 2.29 eV below the conduction-band bottom. It takes more than one electron at once (negative U), and there the charge −1 lies 0.34 eV higher.", "At a charge of −6, one Ca atom nearby moves 1.1 Å towards the site, and then has 5 O at 2.14 to 2.43 Å, while 3 other Ca atoms move 0.6 to 0.8 Å towards the site. At a charge of −4, one Ca atom nearby moves 1.1 Å towards the site, and then has 5 O at 2.16 to 2.46 Å, while 2 other Ca atoms move 0.6 to 0.9 Å towards the site, and two O have formed a bond of 1.51 Å. At a charge of −2, one O atom nearby moves 1.6 Å, and then has 2 O at 1.45 to 1.47 Å. At a charge of 0, one O atom nearby moves 1.7 Å, and then has 2 O at 1.46 Å, while one other O atom moves 1.3 Å, and 5 atoms have between them formed 3 O–O bonds of 1.46 to 1.51 Å. At a charge of +2, one O atom nearby moves 1.7 Å, and then has 2 O at 1.47 Å, while one other O atom moves 1.7 Å, and 6 atoms have between them formed 4 O–O bonds of 1.47 Å.", "At a charge of +4, HSE06 leaves a force of 1.0 eV/Å, net of any in the perfect cell, on an atom, so that state might gain up to some tenths of an eV by relaxing. With self-interaction taken out, the study in r²SCAN traps a hole 3.82 eV from the valence-band top, at a charge of −5. Methods can differ by half an eV or more on such a carrier, even on one structure.", "At a charge of −4 at least one starting structure didn't settle, or rearranged the whole cell, and is left out. At a charge of −4 or above, the vacancy's holes can bond the anions around it in many ways. So further starting structures brought those anions together, or moved one towards the empty site. The most promising new structures, if any, were also relaxed in r²SCAN, and count where it finds them clearly lower. A still lower one isn't ruled out. At a charge of −6 the correction for the cell's size is 6.3 eV. It takes the charge as a point, and hasn't been tested here at so high a charge, so what rests on that state is less sure than usual.", "The study in r²SCAN has these doubts, which the hybrid hasn't tested. With the Fermi level at the conduction-band bottom, Mg on W's site and a distant vacancy of Mg together may cost less, so there this vacancy may turn into such a pair.", "The charge +3 is stable by only 0.06 eV, which is within this method's error, so it may not be stable at all. In the study in r²SCAN, the last hole at a charge of +4 is bound hardly more deeply, if at all, than one that traps itself in the perfect crystal, which gains 0.85 eV with its self-interaction avoided. So it may belong or pass to the host, and that charge may not be stable. In such a compound of W, HSE06's gap may be too wide as well as too narrow, and the levels' depths err with it.", "Separate calculations, on this crystal or similar ones, suggest that, at a charge of −3, −4, −5 or −6, the vacancy may have a lower structure than this search found, in which an atom of another element has left its own site for the empty one. So the values that this is estimated to change most aren't given, and others may be off by some tenths of an eV. The other values and notes are for the structures that were found, which may persist behind a barrier that wasn't calculated."]}, "run_times": {"this_property": ["Our DFT code, r²SCAN single point (20 atoms, 36 k-points): 10 s on 4 vCPUs (AMD EPYC).", "Our DFT code, HSE06 single point with band energies (20 atoms, 24 k-points, bands at 4 k-points): 66 s on 16 vCPUs (AMD EPYC).", "Our DFT code, r²SCAN single point with band energies (20 atoms, 90 k-points, bands at 4 k-points): 12 s on 4 vCPUs (AMD EPYC).", "Our DFT code, r²SCAN DFPT Γ-point phonons, permittivity and Born charges with their ground state (20 atoms, 36 k-points, further k-points of its own for the field's response): 56 s on 16 vCPUs (AMD EPYC).", "pydefect, finite-size charge corrections, 125 runs: 1 to 5 s each on 4 vCPUs, summing to 5.2 min.", "Its runs, timed or not, include those on the perfect crystal, and the semilocal search for the defect's structures."]}}